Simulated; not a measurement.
{"formula": "Fr2LiCeCl6", "space_group": "Fm-3m", "property": "orbital make-up of the electronic states", "method": {"name": "r²SCAN+U (U = 1 eV on Ce), with Löwdin's projections of the states", "program": "dft", "known_error": "We haven't tested it with a U on an f shell, and without a U another choice of orbitals often changes a share by 10 to 60% of itself, and typically moves a centre by 0.1 eV, or by 0.3 for an early metal's d and 0.7 for a metal's p."}, "notes": ["The DFT code projects the states on free atoms' orbitals, made orthogonal by Löwdin's method, and our own script averages over energy, so counts and shares are approximate.", "A shell's centre is the mean energy of the middle 80% of its filled states, over all its element's atoms, and its marks are the means around their 10% and 90% points. Its count includes its share of the bonds, so a formally empty shell has one too.", "Energies are from the valence-band top, and states are counted down to −12 eV, or −17 for Ce 5d and Cl 3p. A shell may have gaps between its marks, so its centre is a mean and needn't be a level. Weight in a distant band can pull a mark far out, and the centre too.", "The U lowers the filled states of the shell that it acts on and raises the empty ones, so these figures depend on its size.", "The shares of the highest filled and the lowest empty state are means over any states that are degenerate with them. Those within 0.3 eV can differ, since a flatter band nearby can outweigh that state.", "The rest of the states lies in shells that aren't named, such as most elements' outer s, or in no orbital, as between the atoms. Most metals' empty p shells aren't projected on, so their neighbours' counts and shares take in part of that weight.", "The d shell of Ce is wide enough to take in part of the neighbours' states, so its weight in the filled states can be too high.", "These states are calculated without spin–orbit coupling, which would split Ce 4f.", "The remaining notes are on the crystal's structure and ground state.", "Nearly all the compounds of Fr from which the hull is built are copies of like elements' compounds, so a missing competing phase is likelier than usual.", "In our tests on UO₂, CeO₂ and CeF₃, the gap in r²SCAN+U was about 1 to 3 eV too narrow (against the measured gaps in Chen and Kaltsoyannis, J. Phys. Chem. C 126, 11426, 2022; Lukens et al., Chemical Science, 2023; and Itoh et al., Journal of Luminescence, 2009).", "r²SCAN+U can choose the wrong magnetic order, or give one to a crystal that really has none."], "caution": "The crystal's structure or ground state is in some doubt; see the notes after the results.", "structure": {"cell": {"a": 10.753}, "sites": [["Fr", "8c", 0.25, 0.25, 0.25], ["Li", "4a", 0, 0, 0], ["Ce", "4b", 0.5, 0.5, 0.5], ["Cl", "24e", 0.2438, 0, 0]], "relaxed_in": "r²SCAN+U (U = 1 eV on Ce)", "starting_structure": "a guess, made by putting other elements into another crystal's structure, with its cell estimated from like compounds, by learned potentials and a fit to DFT's volumes"}, "values": {"filled_shells": {"Ce 5d": {"electrons_per_atom": 1.6, "centre_eV": null, "lower_mark_eV": null, "upper_mark_eV": -2.9}, "Ce 4f": {"electrons_per_atom": 1.2, "centre_eV": -0.25, "lower_mark_eV": -2.6, "upper_mark_eV": 0.0}, "Cl 3p": {"electrons_per_atom": 5.6, "centre_eV": -2.95, "lower_mark_eV": -4.0, "upper_mark_eV": -2.3}}, "shares_within_0.3_eV_of_the_valence_band_top_percent": {"Ce 4f": 100}, "shares_within_0.3_eV_of_the_conduction_band_bottom_percent": {"Ce 4f": 96, "Cl 3p": 3, "the rest": 1}, "shares_of_the_highest_filled_state_percent": {"Ce 4f": 100}, "shares_of_the_lowest_empty_state_percent": {"Ce 4f": 96, "Cl 3p": 2, "the rest": 2}, "other_spins_edge_below_the_valence_band_top_eV": 2.08, "other_spins_edge_above_the_conduction_band_bottom_eV": 0.86, "top_and_bottom_have_opposite_spins": false}, "ground_state": {"method": "r²SCAN+U", "program": "dft", "energy_above_hull_meV_per_atom": 0, "magnetic_order": "ferromagnetic", "kind_of_order_is_decided_in_this_method": false}, "notes_on_the_results": {"notes": ["Part of Ce 5d lies far down, among the s bands, which pull its lower mark down to −15.2 eV, and can pull its centre too, which comes out at −5.18 eV, so neither is given as a value.", "The remaining notes are on the crystal's structure and ground state.", "The magnetic order is undecided, since the lowest states are too close to rank with confidence. The spins lie 7.6 Å or more apart and hardly couple, so they would be paramagnetic at all but the lowest temperatures.", "The electrons with a U may settle in several states, and this is the lowest that a search found in this cell."]}, "run_times": {"this_property": ["r²SCAN+U single point with density of states (10 atoms, 4×4×4 k-mesh, 9×9×9 k-mesh for the density of states, spin-polarised): 31 s on 16 vCPUs (Intel Xeon)."]}}